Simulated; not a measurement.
{"formula": "KMo3O9", "space_group": "C2/m", "property": "electric field gradients and quadrupole couplings", "method": {"name": "r²SCAN+U (U = 2.7 eV on Mo)", "program": "dft", "known_error": "In our tests on 74 crystals, none a known magnet or with a U, 83 quadrupole couplings lay typically 10% from the measured ones, but small ones can be far off, and in four salts with nearly degenerate d orbitals Fe's Mössbauer splittings were mostly 1.6 to 3 times too large."}, "notes": ["The gradients are for atoms at rest. Vzz is the tensor's principal value of largest size. A coupling is the size of eQVzz/h, for the isotope's tabulated quadrupole moment Q (Stone, IAEA, INDC(NDS)-0833, 2021). A site's number counts its element's sites in the structure's order.", "The gradients are those of the magnetic state, whose order, uneven filling of the orbitals or slight distortion can give a site a gradient or an asymmetry that the structure's symmetry forbids. Where it makes a site's atoms differ, the largest is given. An NQR line leaves out the hyperfine field of that order, which would split it.", "The remaining notes are on the crystal's structure and ground state.", "r²SCAN+U can choose the wrong magnetic order, or give one to a crystal that really has none."], "caution": "The crystal's structure or ground state is in some doubt; see the notes after the results.", "values": {"sites": {"K": {"Vzz_1e21_V_per_m2": -1.16, "asymmetry": 0.4, "Vzz_axis": "at 41° to its shortest bond (to O)", "isotope": "39K", "quadrupole_coupling_size_MHz": 1.69, "highest_NQR_line_MHz": 0.869}, "Mo1": {"Vzz_1e21_V_per_m2": 7.75, "asymmetry": 0.69, "isotope": "95Mo", "quadrupole_coupling_size_MHz": 4.12, "highest_NQR_line_MHz": 1.15}, "Mo2": {"Vzz_1e21_V_per_m2": 9.87, "asymmetry": 0.27, "isotope": "95Mo", "quadrupole_coupling_size_MHz": 5.25, "highest_NQR_line_MHz": 1.55}, "O1": {"Vzz_1e21_V_per_m2": 4.71, "asymmetry": 0.55, "isotope": "17O", "quadrupole_coupling_size_MHz": 2.91, "highest_NQR_line_MHz": 0.831}, "O2": {"Vzz_1e21_V_per_m2": -5.54, "asymmetry": 0.26, "isotope": "17O", "quadrupole_coupling_size_MHz": 3.43, "highest_NQR_line_MHz": 1.01}, "O3": {"Vzz_1e21_V_per_m2": 3.08, "asymmetry": 0.33, "isotope": "17O", "quadrupole_coupling_size_MHz": 1.91, "highest_NQR_line_MHz": 0.561}, "O4": {"Vzz_1e21_V_per_m2": 3.4, "asymmetry": 0.29, "isotope": "17O", "quadrupole_coupling_size_MHz": 2.11, "highest_NQR_line_MHz": 0.622}, "O5": {"Vzz_1e21_V_per_m2": 5.07, "asymmetry": 0.75, "isotope": "17O", "quadrupole_coupling_size_MHz": 3.14, "highest_NQR_line_MHz": 0.865}, "O6": {"Vzz_1e21_V_per_m2": -3.75, "asymmetry": 0.66, "isotope": "17O", "quadrupole_coupling_size_MHz": 2.32, "highest_NQR_line_MHz": 0.65}, "O7": {"Vzz_1e21_V_per_m2": -2.75, "asymmetry": 0.18, "isotope": "17O", "quadrupole_coupling_size_MHz": 1.7, "highest_NQR_line_MHz": 0.507}}}, "structure": {"cell": {"a": 14.634, "b": 7.666, "c": 6.409, "beta": 92.4}, "sites": [["K", "4i", 0.1909, 0, 0.8391], ["Mo", "4i", 0.3768, 0, 0.3616], ["Mo", "8j", 0.0604, 0.2399, 0.2665], ["O", "4g", 0, 0.2442, 0], ["O", "4i", 0.0374, 0, 0.2942], ["O", "4i", 0.2763, 0, 0.4856], ["O", "4i", 0.3481, 0, 0.102], ["O", "4i", 0.4609, 0, 0.6943], ["O", "8j", 0.0826, 0.2634, 0.5861], ["O", "8j", 0.1702, 0.2348, 0.1993]], "relaxed_in": "r²SCAN+U (U = 2.7 eV on Mo)", "starting_structure": "a measured one from the Crystallography Open Database"}, "ground_state": {"method": "r²SCAN+U", "program": "dft", "energy_above_hull_meV_per_atom": 20, "magnetic_order": "antiferromagnetic"}, "notes_on_the_results": {"notes": ["The remaining notes are on the crystal's structure and ground state.", "Where a spin is spread over several atoms, as here, the gap in r²SCAN+U was mostly from a tenth to nearly all of HSE06's in our tests."]}, "run_times": {"this_property": ["r²SCAN+U single point with electric field gradients (26 atoms, 120 k-points, spin-polarised): 80 s on 16 vCPUs (AMD EPYC)."]}}